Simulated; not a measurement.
{"formula": "GdPtSi", "space_group": "I4_1md", "property": "magnetic moments under pressure", "method": {"name": "r²SCAN, from cells of slightly less and more volume with the shape and atoms relaxed, at 0 K", "program": "dft", "known_error": "In our tests of r²SCAN on three strongly magnetic metals, the net moment's fall with pressure was within 12% of the measured one in two of them, but three times too small in YFe₂, and in 29 crystals whose d ln m/d ln V was 1 or more, another meta-GGA found no magnetic order in half, and typically differed by a factor of two in the rest."}, "notes": ["The values leave out spin–orbit coupling.", "The remaining notes are on the crystal's structure and ground state.", "r²SCAN can choose the wrong magnetic order in a metal."], "caution": "The crystal's structure or ground state is in some doubt; see the notes after the results.", "values": {"log_moment_slope_with_log_volume": 0.02, "hydrostatic_bulk_modulus_GPa": 126}, "structure": {"cell": {"a": 4.134, "c": 14.327}, "sites": [["Gd", "4a", 0, 0, 0], ["Pt", "4a", 0, 0, 0.4139], ["Si", "4a", 0, 0, 0.581]], "relaxed_in": "r²SCAN", "starting_structure": "a calculated one from the Materials Project"}, "ground_state": {"method": "r²SCAN", "program": "dft", "energy_above_hull_meV_per_atom": 0, "magnetic_order": "antiferromagnetic", "kind_of_order_is_decided_in_this_method": false}, "notes_on_the_results": {"notes": ["With 2% less and more volume (steps of 0.02 in ln V), and the shape and atoms relaxed, in the same magnetic order, the pressure changes by +2.63 and −2.42 GPa, which is a bulk modulus of 126 GPa. Each 1% of volume changes a by 0.43% and c by 0.15%.", "The integral of the spin density's size, which is 2.44 μB per atom, changes by −0.04% when squeezed and by +0.04% when stretched, so d ln m/d ln V is 0.02.", "The remaining notes are on the crystal's structure and ground state.", "The magnetic order is undecided, since the lowest states are too close to rank with confidence."]}, "run_times": {"this_property": ["r²SCAN relaxation in a fixed cell, 7 runs (24 atoms, 200 k-points, spin-polarised): from 2.7 min (2 steps) to 8.7 min (4 steps) on 16 vCPUs, summing to 34 min."]}}